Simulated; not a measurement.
{"formula": "MgTe", "space_group": "P6_3/mmc", "property": "point defect", "of": {"defect": "I on Te's site"}, "method": {"name": "HSE06 supercell at one k-point, with the atoms held where r²SCAN+rVV10 left them after a search in PBEsol, and corrected for its size", "program": "VASP 6.6.1, with our DFT code for the band gap and the permittivities, and pydefect 0.10.1 for the correction", "known_error": "Twenty donors' levels were 0.13 eV from measured ones on average, but the eight deeper than 0.1 eV were 0.3 off and the worst 1.2."}, "notes": ["Charges from +1 to −1 were calculated, in a supercell of 48 atoms whose images lie 10.8 Å apart. There, at one mean-value k-point, away from Γ, VASP relaxed eight defect structures with PBEsol, and then, with r²SCAN+rVV10, the best at each charge that the defect held. A relaxation stops, often at its first step in the second functional, once it is predicted to gain under 4 meV more in the first or 8 meV in the second, and that gain is counted. One that runs out of steps may have up to 50 meV left. The size correction (after Kumagai and Oba) uses a static permittivity of 16.5 to 19.9 by axis.", "Only the nearest neighbours are listed, so longer bonds may be left out.", "A shallow level's depth isn't the hybrid's own, since the model takes its mass and permittivity from the study in r²SCAN.", "The remaining notes are on the crystal's structure and ground state.", "The gap in r²SCAN+rVV10 is typically 20 to 30% too narrow, by our tests.", "With spin–orbit coupling a gap in r²SCAN+rVV10 is usually too narrow, so it needn't be nearer the real one than the gap without."], "caution": "Some of these results are doubtful; see the notes after them.", "values": {"host_band_gap_eV": 1.51, "stable_charges": [1, 0], "transition_levels": [{"charges": "+1/0", "above_valence_band_eV": 1.5, "below_conduction_band_eV": 0.01, "kind": "shallow donor"}]}, "structure": {"cell": {"a": 4.191, "c": 6.839}, "sites": [["Mg", "2a", 0, 0, 0], ["Te", "2c", "1/3", "2/3", 0.25]], "relaxed_in": "r²SCAN+rVV10", "starting_structure": "a calculated one from the Open Quantum Materials Database"}, "ground_state": {"method": "r²SCAN+rVV10", "program": "our DFT code", "energy_above_hull_meV_per_atom": 23, "magnetic_order": "none"}, "notes_on_the_results": {"notes": ["VASP then ran HSE06 on two of the defect's structures and on the perfect cell, with the atoms held. Those are the states that were stable in r²SCAN or might become so, and the hybrid hasn't tested any other charge. The valence-band top is the perfect cell's highest level, moved by r²SCAN's step from its k-point to the true top, and the gap of 1.5 eV is HSE06's by our DFT code. These values leave out spin–orbit coupling, which narrows the ground state's gap by 0.25 eV.", "As the Fermi level rises through the gap, the defect's charge goes from +1 to 0. (+1/0) is shallow: no deeper state of its electron was found, and a hydrogen-like model with a calculated band mass of 0.29 free-electron masses binds it by roughly 0.013 eV. No negative state was found to be stable in the gap.", "Counting from the valence-band top, the study from r²SCAN+rVV10's energies, in the same gap, has (+1/0) shallow, about 0.013 eV from the conduction-band bottom by a hydrogen-like model.", "At a charge of +1, it has 6 Mg at 3.08 to 3.11 Å, where Te had 6 Mg at 2.96 Å.", "In HSE06 some of the charge is in a band at a charge of 0, so that state is left out.", "At a charge of −1 the extra electrons spread widely from each of the search's usual starting structures that settled in PBEsol, whose conduction band lies too low. So four distorted starting structures were relaxed again at a k-point where that band lies 0.32 eV higher. None gave a settled structure with those electrons localised in the gap. A DX centre isn't ruled out.", "These further numbers aren't settled. A state at a charge of 0 isn't counted, since some of the charge is in a band. If it is counted, then by HSE06's own states, at +1 and 0, (+1/0) lies 0.54 eV inside the conduction band. The energy of so spread an electron depends on the cell. At its one k-point, the perfect crystal's lowest empty level lies 0.81 eV above the conduction-band bottom, and the electron gains up to 0.10 eV by exchange with itself.", "The remaining notes are on the crystal's structure and ground state.", "The crystal lies 23 meV per atom above another structure of this formula, a measured one (COD 1538744) in space group P6_3mc."]}, "run_times": {"this_property": ["Our DFT code, r²SCAN single point, 2 runs (4 atoms): 4 s (144 k-points) and 6 s (486 k-points) on 4 vCPUs (AMD EPYC).", "Our DFT code, r²SCAN single point with band energies, 3 runs (4 atoms): from 3 s (144 k-points, bands at 21 k-points) to 7 s (144 k-points, bands at 65 k-points) on 4 vCPUs (AMD EPYC), summing to 15 s.", "Our DFT code, HSE06 single point with band energies (4 atoms, 196 k-points, bands at 2 k-points): 23 s on 16 vCPUs (AMD EPYC).", "Our DFT code, r²SCAN DFPT Γ-point phonons, permittivity and Born charges with their ground state (4 atoms, 196 k-points, 600-point k-mesh for the density and further k-points of its own for the field's response): 49 s on 4 vCPUs (AMD EPYC).", "pydefect, finite-size charge corrections, 8 runs: 2 to 4 s each on 4 vCPUs, summing to 23 s.", "Its runs, timed or not, include those on the perfect crystal, and the semilocal search for the defect's structures."]}}